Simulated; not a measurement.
{"conductor": "Ta (bcc)", "space_group": "Im-3m (229)", "shape": "a free-standing wire along [100]", "atoms_in_the_bare_cut's_repeat": "Ta16", "nominal_diameter_nm_at_r²SCAN's_lattice": 1.06, "series": ["The wires of Ta (bcc) along [100]"], "about": "The ballistic conductance counts the channels that are open along the current, with the atoms at rest. It's the most that this perfect periodic structure could pass, with ideal contacts, and isn't a resistivity: a real line conducts far less once it's longer than a mean free path, and roughness can scatter its surface's states most.", "method": "Plane-wave PAW DFT in VASP, in r²SCAN, PBEsol, RPBE and PBEsol+SOC, at 450 eV, with the datasets Ta_pv, about 11 Å of vacuum and no dipole correction. The structure is r²SCAN's, and in PBEsol and RPBE it's scaled evenly to that method's own bulk volume, without being relaxed again. PBEsol+SOC adds spin–orbit coupling to PBEsol's converged potential, without further self-consistency. The self-consistent run, which gives the work function, has a Gaussian smearing of 0.06 eV, and k-points that span 60 Å or more. In its fixed potential we took the bands and their slopes at 57 k-points in r²SCAN, on a mesh that is 3 times as fine near the Fermi level. Our own script then continued each level linearly across its cell of that mesh, found the chemical potential at 300 K, and averaged the number of open channels over the electrons' energies. The bulk's values are calculated likewise, along the same direction. The nominal diameter and cross-section are those of a cylinder that holds the conductor's atoms at the bulk's mean volume for an atom. The excess energy is at 0 K, over as much of the bulk crystal as its atoms make. 1 fΩ m² is 10⁻¹⁵ Ω m², and one quantum is 77.5 µS.", "structure_found_by": "Of the round cuts of about this diameter through the crystal, we took the one that breaks the fewest bonds for its girth, by a count of bonds and not by DFT. It keeps r²SCAN's bulk lattice along its axis, in the shortest repeat. PBEsol relaxed all its atoms, both as cut and from a shaken start with no symmetry. The shaken one ended no lower, to within 6 meV, so r²SCAN then relaxed the other. Longer repeats and other packings weren't searched, so it needn't be the lowest form, and a real wire might reconstruct or break up. r²SCAN's relaxation has 0.1 eV of smearing, and k-points that span 40 Å or more. With those it also tried a start with parallel moments and one with mixed signs. No moment of 0.1 μB stayed that lowers the cell by 3 meV. r²SCAN's final run at that structure had no spin and a conductance along [100] of 1.13 per fΩ m². Another start ended 27 meV lower, with a largest moment of 0.07 μB and a conductance along [100] of 1.06 per fΩ m². On k-points that span 150 Å, a new start gained 16.4 meV at best. We then relaxed it once more, from that other start, with those k-points and the final run's smearing, and with each stage taking the last one's density. It then lay 18 meV below the first of those two states. The results are all at this last structure, where the other methods have no spin, unless a start from r²SCAN's moments, scaled up, ended over 3 meV lower, and a gain of under 30 meV held on denser k-points (PBEsol+SOC had no such start). Another magnetic order may be lower still.", "tests": "Our sums gave free electrons' exact conductance within 1% in one, two and three dimensions, but they can miscount at a node or a small gap, usually upwards, unless the mesh there is very fine. Several metals' bulk conductances are within about 1% of those that a second code, our DFT code, gave by another method, and CoSi's and CuAl2's within 3%. A finer mesh moved most tested bulks' by at most about 1%. In six wires, of Cu, Ru, Mo, NiAl, CoSi and NbAs, a cutoff of 600 eV, 5 Å more vacuum or denser k-points in the self-consistent run moved r²SCAN's conductance by at most 1.3%, its excess energy by 0.2% and its work function by 0.09 eV (2%). Two other settings matter more. ", "lab_check": "The conductance hasn't been checked against measurements. The work functions missed our check, on 24 clean faces of ten elements, in films of 1.5 nm or more, against Derry, Kern and Worth's recommended values (as arXiv:1902.07811 quotes them). On average r²SCAN's were 0.28 eV (5.9%) off, PBEsol's 0.20 eV (4.2%) and RPBE's 0.41 eV (8.7%), mostly too low, where our mark was 5%. Their changes between faces were 38 to 43% off, against a mark of 35%, though about 89% had the right sign.", "doubts": ["Some of these results are doubtful; see the notes after them."], "results": {"r²SCAN": {"ballistic_conductance_along": {"[100]": {"in_quanta_of_2e2_over_h": 12.1, "per_area_of_the_cross_section_per_fOhm_m2": 1.07, "the_bulk's_per_fOhm_m2": 1.76, "over_the_bulk's": 0.605, "quanta_with_the_chemical_potential_shifted_by_eV": {"-0.2": 11.6, "-0.1": 10.4, "+0.1": 12.8, "+0.2": 14.9}, "percent_in_the_up_spin": 67, "conductivity_over_the_bulk's_if_all_states_had_one_lifetime": 0.549}}, "density_of_states_at_the_chemical_potential_per_eV_and_atom_of_the_conductor": 0.858, "the_bulk's_density_of_states": 1.22, "work_function_eV": 4.04, "excess_energy_eV_per_atom": 1.132, "excess_energy_per_nominal_surface_J_m2": 2.64, "moments_in_the_atoms'_spheres_muB": {"least": 0.01, "most": 0.07, "sum": 0.76}}, "PBEsol": {"lengths_scaled_by": 0.992, "ballistic_conductance_along": {"[100]": {"in_quanta_of_2e2_over_h": 13.5, "per_area_of_the_cross_section_per_fOhm_m2": 1.21, "the_bulk's_per_fOhm_m2": 1.85, "over_the_bulk's": 0.654, "quanta_with_the_chemical_potential_shifted_by_eV": {"-0.2": 9.19, "-0.1": 8.84, "+0.1": 15.1, "+0.2": 16.3}, "conductivity_over_the_bulk's_if_all_states_had_one_lifetime": 0.455}}, "density_of_states_at_the_chemical_potential_per_eV_and_atom_of_the_conductor": 1.38, "the_bulk's_density_of_states": 1.26, "work_function_eV": 4.09, "excess_energy_eV_per_atom": 1.151, "excess_energy_per_nominal_surface_J_m2": 2.73}, "RPBE": {"lengths_scaled_by": 1.0092, "ballistic_conductance_along": {"[100]": {"in_quanta_of_2e2_over_h": 13.5, "per_area_of_the_cross_section_per_fOhm_m2": 1.17, "the_bulk's_per_fOhm_m2": 1.74, "over_the_bulk's": 0.674, "quanta_with_the_chemical_potential_shifted_by_eV": {"-0.2": 10.9, "-0.1": 8.72, "+0.1": 15.6, "+0.2": 16.0}, "conductivity_over_the_bulk's_if_all_states_had_one_lifetime": 0.497}}, "density_of_states_at_the_chemical_potential_per_eV_and_atom_of_the_conductor": 1.45, "the_bulk's_density_of_states": 1.33, "work_function_eV": 3.88, "excess_energy_eV_per_atom": 1.004, "excess_energy_per_nominal_surface_J_m2": 2.3}, "PBEsol+SOC": {"lengths_scaled_by": 0.992, "ballistic_conductance_along": {"[100]": {"in_quanta_of_2e2_over_h": 12.6, "per_area_of_the_cross_section_per_fOhm_m2": 1.13, "the_bulk's_per_fOhm_m2": 1.86, "over_the_bulk's": 0.605, "quanta_with_the_chemical_potential_shifted_by_eV": {"-0.2": 9.73, "-0.1": 9.15, "+0.1": 13.8, "+0.2": 14.0}, "conductivity_over_the_bulk's_if_all_states_had_one_lifetime": 0.414}}, "density_of_states_at_the_chemical_potential_per_eV_and_atom_of_the_conductor": 1.38, "the_bulk's_density_of_states": 1.3}}, "agreement_on_the_conductance_per_area": {"[100]": {"range_across_methods_as_percent_of_their_mean": 13, "it_is": "below the bulk's in every method"}}, "inside_the_wire": {"about": "In r²SCAN. The shares of the conductance along [100] weigh each state by its projections on the atoms' spheres, which favour d orbitals.", "a_bond_joins_atoms_of_the_ideal_cut_within_A": 3.44, "percent_of_the_bulk's_bonds_lost": 27, "mean_change_in_a_bond's_length_percent": -2.6, "widest_distance_across_between_nuclei_A": 9.3, "percent_of_atoms_that_lost_a_bond": 75, "percent_of_the_conductance_on_those": 84}, "structure_in_r²SCAN": {"repeat_A": [[3.3087, 0.0, 0.0]], "currents'_directions": {"[100]": [1.0, 0.0, 0.0]}, "atoms_A": [["Ta", 0.0, 4.079, 7.904], ["Ta", 1.654, 4.079, 10.196], ["Ta", 1.654, 6.371, 7.904], ["Ta", 0.0, 6.371, 10.196], ["Ta", 1.654, 1.815, 7.871], ["Ta", 0.0, 1.815, 10.229], ["Ta", 1.654, 4.046, 5.639], ["Ta", 0.0, 6.404, 5.639], ["Ta", 0.0, 4.046, 12.461], ["Ta", 0.0, 8.635, 7.871], ["Ta", 1.654, 6.404, 12.461], ["Ta", 1.654, 8.635, 10.229], ["Ta", 0.0, 1.939, 5.764], ["Ta", 1.654, 1.939, 12.336], ["Ta", 1.654, 8.511, 5.763], ["Ta", 0.0, 8.511, 12.336]]}, "notes_on_the_results": {"doubts": ["It has moments in r²SCAN, unlike the bulk in these runs. r²SCAN tends to overestimate a metal's moments, so they may be too large or spurious.", "Only r²SCAN's values are of a state with spin, as the other methods' final runs have none, which is part of their spread.", "In r²SCAN two starts ended in different states of the spins, and this is the lowest that we found."]}, "run_times": ["r²SCAN relaxation of a bulk crystal, in VASP, 2 runs (1 atoms): 11 to 31 s each on 16 vCPUs (AMD EPYC, Intel Xeon).", "r²SCAN bands of a bulk crystal, in VASP (1 atoms): 319 s on 16 vCPUs (Intel Xeon).", "PBEsol relaxation of a bulk crystal, in VASP, 2 runs (1 atoms): 5 to 12 s each on 16 vCPUs (AMD EPYC, Intel Xeon).", "PBEsol bands of a bulk crystal, in VASP (1 atoms): 77 s on 16 vCPUs (AMD EPYC).", "RPBE relaxation of a bulk crystal, in VASP, 2 runs (1 atoms): 8 to 14 s each on 16 vCPUs (AMD EPYC).", "RPBE bands of a bulk crystal, in VASP (1 atoms): 88 s on 16 vCPUs (AMD EPYC).", "PBEsol bands with spin–orbit coupling of a bulk crystal, in VASP (1 atoms): 309 s on 16 vCPUs (Intel Xeon).", "PBEsol relaxation of a wire, in VASP, 2 runs (16 atoms): 253 to 267 s each on 32 vCPUs (AMD EPYC, Intel Xeon).", "r²SCAN relaxation of a wire, in VASP (16 atoms): 360 s on 32 vCPUs (AMD EPYC).", "r²SCAN single point of a wire, in VASP, 8 runs (16 atoms): 177 to 4,793 s each on 32 vCPUs (AMD EPYC).", "r²SCAN bands of a wire, in VASP, 2 runs (16 atoms): 1,245 to 4,654 s each on 32 vCPUs (AMD EPYC).", "r²SCAN single point of a bulk crystal, in VASP (1 atoms): 61 s on 16 vCPUs (Intel Xeon).", "PBEsol bands of a wire, in VASP, 2 runs (16 atoms): 424 to 571 s each on 32 vCPUs (AMD EPYC).", "PBEsol single point of a bulk crystal, in VASP (1 atoms): 25 s on 16 vCPUs (AMD EPYC).", "RPBE bands of a wire, in VASP, 2 runs (16 atoms): 650 to 898 s each on 32 vCPUs (AMD EPYC).", "RPBE single point of a bulk crystal, in VASP (1 atoms): 13 s on 16 vCPUs (Intel Xeon).", "PBEsol bands with spin–orbit coupling of a wire, in VASP, 2 runs (16 atoms): 2,909 to 3,104 s each on 32 vCPUs (AMD EPYC, Intel Xeon).", "r²SCAN relaxation and then bands of a wire, in VASP (16 atoms): 6,156 s on 32 vCPUs (AMD EPYC).", "PBEsol single point of a wire, in VASP (16 atoms): 750 s on 32 vCPUs (Intel Xeon).", "RPBE single point of a wire, in VASP (16 atoms): 287 s on 32 vCPUs (Intel Xeon)."]}